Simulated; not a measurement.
{"material": "amorphous B₀.₇Al₀.₃O₁.₅ on Si", "family": "amorphous insulators on silicon, germanium and other cubic channels", "design": {"channel": "Si", "host": "B", "guest": "Al", "share": 0.3, "nitrogen": 0}, "what": "one periodic stack of amorphous B₀.₇Al₀.₃O₁.₅ and Si(001), with two interfaces", "formula": "Al17B39O100Si88", "method": "A stack is periodic, with two abrupt interfaces on Si(001), and has no native oxide, interlayer, hydrogen or fixed charge. The insulator has just enough extra anions to take the electrons of the faces' cut bonds. The insulator was melted and quenched between the faces by the learned potential PET-MAD, with every mass set to 25 u, under restraints that keep the channel whole, its back bonds free of anions, the anions apart and the film unpolarised. Then r²SCAN relaxed it for up to about eight steps at one k-point, with the channel's inner planes held, and lined up the two sides by the potentials at their atoms. The insulator's edges are medians over 6 cells of the glass alone, which PET-MAD quenched and r²SCAN relaxed. They are from PBE0 with 1/ε∞ of exact exchange, in one snapshot of PET-MAD's zero-point and 300 K vibrations. The channel's edges are HSE06's at r²SCAN's lattice, with the valence edge raised as spin–orbit coupling raises r²SCAN's. The code is our DFT code, but for the channel's lattice and spin–orbit shift and the glass's ε∞, which are VASP's.", "check_against_measurements": {"summary": "This method failed its check, against internal photoemission from one group on 12 channels and photoemission from seven groups on silicon. Between channels, a change in the insulator's conduction edge over the channel's valence edge was 0.68 eV off (root mean square), where 0.5 was allowed and predicting no change gives 0.70. A change of insulator was 0.69 eV off for electrons, against 0.64, and 0.87 for holes, against 0.92. Without silica, both were about twice as far off as predicting no change. Against internal photoemission, the conduction edges of insulators other than silica lay 0.5 eV too low on silicon, on average, and 0.5 eV too high on germanium. Barriers for holes were 0.7 eV too high on average, and Al₂O₃'s and HfO₂'s on silicon 0.9 to 2.3 eV too high. Nine of the alloy channels weren't compared, SiGe among them. The channel's gap, which the barrier for electrons subtracts, is unchecked, as are the density, the permittivity and the bonds.", "properties": {}}, "caveats": ["The potential feels no long-range field, and it sets where the ions near the interface end up, and so the interface's dipole. Melting eight pairs again in r²SCAN moved their mean barriers by up to 0.7 eV, and the standard errors leave that out.", "A stack has a gap if r²SCAN gives it over 0.3 eV at its one k-point. The others are averaged in, and the mean is unsound if they are the majority.", "By our own rule, a cell is partly crystallised if its cations' strongest Bragg peak is over half a perfect crystal's. Glassy ones have 0.15 to 0.4 of it, and some lie between.", "The hybrid's gaps of these glasses can miss those of real films by about 2 eV either way. Silica's is 9.9 eV against a measured 8.9 (Afanas'ev and Stesmans, 2000)."], "this_stack": {"electron_barrier_ev": 1.831, "hole_barrier_ev": 6.294, "r2scan_gap_at_one_k_point_ev": 1.266}, "mean_of_all_stacks": {"electron_barrier_ev": 2.557, "hole_barrier_ev": 5.57, "percent_with_a_gap": 90.0}, "partly_crystallised": false, "strongest_bragg_peak_of_the_cations": 0.196, "mean_atom_of_the_channel_faces": {"bonds_to_insulator_anions": 2.0, "bonds_to_insulator_cations": 0.0, "bonds_along_the_face": 0.0, "share_with_under_four_bonds": 0.0}, "largest_force_left_ev_angstrom": 0.73, "quench_ps": 14.1, "structure_from_learned_potential": {"lattice_angstrom": [[10.88, 0.0, 0.0], [0.0, 10.88, 0.0], [0.0, 0.0, 34.548]], "sites_fractional": [["Si", 0.979, 0.9762, 0.3938], ["Si", 0.2408, 0.2406, 0.3964], ["Si", 0.0171, 0.5314, 0.3943], ["Si", 0.2322, 0.7273, 0.3922], ["Si", 0.5183, 0.0157, 0.3951], ["Si", 0.7157, 0.2297, 0.3967], ["Si", 0.529, 0.4985, 0.3927], ["Si", 0.7769, 0.7601, 0.3954], ["Si", 0.125, 0.3785, 0.3577], ["Si", 0.3744, 0.1237, 0.3561], ["Si", 0.1248, 0.8728, 0.3543], ["Si", 0.384, 0.621, 0.3562], ["Si", 0.6212, 0.3607, 0.3508], ["Si", 0.8721, 0.1286, 0.3585], ["Si", 0.6255, 0.8694, 0.3575], ["Si", 0.8777, 0.6261, 0.3522], ["Si", 0.9985, 0.252, 0.3175], ["Si", 0.2502, 0.9992, 0.3159], ["Si", 0.0007, 0.7519, 0.3136], ["Si", 0.2529, 0.4986, 0.3165], ["Si", 0.4929, 0.2434, 0.3134], ["Si", 0.7502, 0.9998, 0.3171], ["Si", 0.5, 0.7509, 0.316], ["Si", 0.7491, 0.4962, 0.3152], ["Si", 0.125, 0.125, 0.2755], ["Si", 0.375, 0.375, 0.2755], ["Si", 0.125, 0.625, 0.2755], ["Si", 0.375, 0.875, 0.2755], ["Si", 0.625, 0.125, 0.2755], ["Si", 0.875, 0.375, 0.2755], ["Si", 0.625, 0.625, 0.2755], ["Si", 0.875, 0.875, 0.2755], ["Si", 0.0, 0.0, 0.2362], ["Si", 0.25, 0.25, 0.2362], ["Si", 0.0, 0.5, 0.2362], ["Si", 0.25, 0.75, 0.2362], ["Si", 0.5, 0.0, 0.2362], ["Si", 0.75, 0.25, 0.2362], ["Si", 0.5, 0.5, 0.2362], ["Si", 0.75, 0.75, 0.2362], ["Si", 0.125, 0.375, 0.1968], ["Si", 0.375, 0.125, 0.1968], ["Si", 0.125, 0.875, 0.1968], ["Si", 0.375, 0.625, 0.1968], ["Si", 0.625, 0.375, 0.1968], ["Si", 0.875, 0.125, 0.1968], ["Si", 0.625, 0.875, 0.1968], ["Si", 0.875, 0.625, 0.1968], ["Si", 0.0, 0.25, 0.1575], ["Si", 0.25, 0.0, 0.1575], ["Si", 0.0, 0.75, 0.1575], ["Si", 0.25, 0.5, 0.1575], ["Si", 0.5, 0.25, 0.1575], ["Si", 0.75, 0.0, 0.1575], ["Si", 0.5, 0.75, 0.1575], ["Si", 0.75, 0.5, 0.1575], ["Si", 0.125, 0.125, 0.1181], ["Si", 0.375, 0.375, 0.1181], ["Si", 0.125, 0.625, 0.1181], ["Si", 0.375, 0.875, 0.1181], ["Si", 0.625, 0.125, 0.1181], ["Si", 0.875, 0.375, 0.1181], ["Si", 0.625, 0.625, 0.1181], ["Si", 0.875, 0.875, 0.1181], ["Si", 0.0009, 0.0001, 0.0778], ["Si", 0.2533, 0.2412, 0.0802], ["Si", 0.9981, 0.5046, 0.0812], ["Si", 0.2472, 0.7501, 0.0794], ["Si", 0.5009, 0.0006, 0.0764], ["Si", 0.7461, 0.2491, 0.078], ["Si", 0.5065, 0.4993, 0.079], ["Si", 0.7454, 0.7513, 0.0772], ["Si", 0.1217, 0.3701, 0.0477], ["Si", 0.3702, 0.122, 0.0362], ["Si", 0.1224, 0.8689, 0.0378], ["Si", 0.3788, 0.6275, 0.043], ["Si", 0.6249, 0.3746, 0.0369], ["Si", 0.8715, 0.1236, 0.0392], ["Si", 0.6234, 0.8758, 0.035], ["Si", 0.8724, 0.6197, 0.0402], ["Si", 0.9871, 0.2715, 0.0059], ["Si", 0.2639, 0.9718, 0.9978], ["Si", 0.9699, 0.7641, 0.0007], ["Si", 0.2625, 0.4782, 0.012], ["Si", 0.4668, 0.278, 0.9996], ["Si", 0.7728, 0.9829, 0.9963], ["Si", 0.4732, 0.7639, 0.9988], ["Si", 0.7805, 0.4751, 0.9988], ["B", 0.5639, 0.2222, 0.5769], ["O", 0.6209, 0.4394, 0.5245], ["B", 0.2156, 0.7329, 0.6135], ["O", 0.2997, 0.2954, 0.4357], ["O", 0.5399, 0.0793, 0.8241], ["Al", 0.6516, 0.4381, 0.7886], ["O", 0.9773, 0.8894, 0.8153], ["O", 0.3995, 0.8215, 0.4862], ["Al", 0.5041, 0.6236, 0.8544], ["B", 0.4577, 0.0044, 0.723], ["O", 0.6587, 0.5475, 0.4107], ["B", 0.958, 0.777, 0.9189], ["O", 0.4231, 0.5684, 0.5508], ["Al", 0.775, 0.65, 0.8696], ["B", 0.2518, 0.0065, 0.6945], ["O", 0.8971, 0.302, 0.8605], ["O", 0.1438, 0.1194, 0.4812], ["O", 0.0212, 0.2314, 0.6162], ["Al", 0.1315, 0.6136, 0.941], ["O", 0.768, 0.9981, 0.5476], ["O", 0.4512, 0.4473, 0.4289], ["O", 0.692, 0.2749, 0.9181], ["O", 0.7592, 0.5603, 0.4868], ["O", 0.5764, 0.2228, 0.6157], ["O", 0.143, 0.1375, 0.4122], ["B", 0.8717, 0.7809, 0.7262], ["B", 0.4379, 0.3009, 0.7814], ["O", 0.9737, 0.3389, 0.6745], ["O", 0.3876, 0.061, 0.5744], ["B", 0.0345, 0.429, 0.7572], ["O", 0.8595, 0.7333, 0.9022], ["O", 0.6508, 0.1789, 0.5533], ["O", 0.3819, 0.7885, 0.5528], ["O", 0.1356, 0.9659, 0.6992], ["B", 0.7595, 0.1145, 0.5597], ["O", 0.1746, 0.5477, 0.9823], ["O", 0.5384, 0.4289, 0.93], ["O", 0.3004, 0.7993, 0.4277], ["Al", 0.7549, 0.1286, 0.9138], ["O", 0.9569, 0.4972, 0.7419], ["Al", 0.7283, 0.8513, 0.5385], ["O", 0.4243, 0.7291, 0.8223], ["O", 0.5513, 0.9884, 0.6972], ["O", 0.9485, 0.8102, 0.6278], ["O", 0.0789, 0.2963, 0.9008], ["O", 0.3418, 0.9591, 0.7187], ["O", 0.9408, 0.0197, 0.6716], ["B", 0.3727, 0.6635, 0.5688], ["B", 0.8219, 0.6486, 0.5799], ["B", 0.8561, 0.3645, 0.6607], ["O", 0.0747, 0.2051, 0.9748], ["B", 0.6146, 0.0915, 0.6858], ["O", 0.1659, 0.7634, 0.8126], ["B", 0.0945, 0.8635, 0.8169], ["O", 0.4884, 0.0715, 0.7564], ["B", 0.8187, 0.0133, 0.6626], ["O", 0.5218, 0.2313, 0.9586], ["B", 0.1305, 0.4123, 0.8852], ["B", 0.4766, 0.8019, 0.794], ["B", 0.7093, 0.5219, 0.5241], ["O", 0.1129, 0.364, 0.7742], ["B", 0.6633, 0.0466, 0.8356], ["O", 0.1046, 0.5148, 0.9042], ["O", 0.9287, 0.1534, 0.9105], ["O", 0.3561, 0.3783, 0.9921], ["O", 0.7297, 0.9912, 0.8074], ["B", 0.1521, 0.0701, 0.8492], ["O", 0.7006, 0.0637, 0.8719], ["O", 0.8887, 0.373, 0.988], ["O", 0.8712, 0.8749, 0.3971], ["O", 0.757, 0.5744, 0.5569], ["O", 0.8336, 0.5092, 0.857], ["B", 0.5864, 0.3147, 0.9342], ["O", 0.459, 0.9512, 0.4341], ["B", 0.28, 0.2132, 0.658], ["B", 0.3187, 0.7267, 0.8994], ["O", 0.3084, 0.6539, 0.6022], ["Al", 0.0925, 0.1393, 0.9303], ["O", 0.5631, 0.7781, 0.7692], ["O", 0.1967, 0.0038, 0.9548], ["O", 0.7392, 0.0394, 0.9552], ["O", 0.8063, 0.7823, 0.7607], ["O", 0.7482, 0.3139, 0.4339], ["O", 0.9283, 0.4941, 0.4298], ["O", 0.7143, 0.5441, 0.7549], ["B", 0.3769, 0.3791, 0.4526], ["O", 0.003, 0.711, 0.9548], ["O", 0.8752, 0.8732, 0.9884], ["O", 0.2909, 0.0924, 0.6682], ["O", 0.9571, 0.8722, 0.7219], ["O", 0.7382, 0.0908, 0.68], ["O", 0.1807, 0.9633, 0.8283], ["O", 0.2681, 0.1865, 0.5314], ["B", 0.3885, 0.8578, 0.4486], ["B", 0.4991, 0.2323, 0.6468], ["B", 0.0568, 0.2804, 0.6511], ["O", 0.7734, 0.7227, 0.4415], ["B", 0.0118, 0.9508, 0.6964], ["O", 0.7576, 0.3548, 0.8133], ["O", 0.5157, 0.6892, 0.9612], ["O", 0.1752, 0.2781, 0.6632], ["B", 0.1999, 0.0894, 0.5153], ["O", 0.6179, 0.1203, 0.4098], ["O", 0.0345, 0.8645, 0.9062], ["B", 0.1024, 0.0847, 0.4464], ["O", 0.1143, 0.6706, 0.6277], ["O", 0.196, 0.4059, 0.8525], ["B", 0.7869, 0.6909, 0.4788], ["O", 0.3362, 0.2709, 0.7956], ["O", 0.3796, 0.6288, 0.8876], ["O", 0.3796, 0.3934, 0.4908], ["O", 0.8609, 0.1674, 0.576], ["O", 0.2332, 0.7357, 0.929], ["Al", 0.8213, 0.5415, 0.7161], ["O", 0.7821, 0.439, 0.6808], ["O", 0.2202, 0.8552, 0.6079], ["O", 0.3808, 0.2725, 0.6433], ["O", 0.4152, 0.9175, 0.7984], ["O", 0.3721, 0.8719, 0.9865], ["O", 0.7735, 0.9369, 0.6334], ["B", 0.4863, 0.0287, 0.7929], ["O", 0.0148, 0.9977, 0.4399], ["Al", 0.2986, 0.8397, 0.8299], ["O", 0.924, 0.6134, 0.5994], ["O", 0.7507, 0.7385, 0.8273], ["O", 0.778, 0.7734, 0.586], ["O", 0.5459, 0.197, 0.6818], ["Al", 0.4623, 0.4258, 0.5311], ["O", 0.4524, 0.2689, 0.5588], ["B", 0.4613, 0.8097, 0.5198], ["O", 0.6239, 0.6353, 0.8888], ["Al", 0.1884, 0.9018, 0.9135], ["O", 0.7354, 0.5493, 0.9615], ["B", 0.9974, 0.6974, 0.6191], ["Al", 0.5978, 0.575, 0.9367], ["O", 0.163, 0.0584, 0.889], ["O", 0.1228, 0.1706, 0.8303], ["O", 0.1271, 0.6288, 0.4081], ["Al", 0.2905, 0.9296, 0.5694], ["O", 0.5804, 0.8173, 0.5259], ["O", 0.5375, 0.3416, 0.7684], ["B", 0.8251, 0.3936, 0.8439], ["B", 0.8351, 0.844, 0.6167], ["Al", 0.6842, 0.6795, 0.7828], ["O", 0.3144, 0.8457, 0.8815], ["B", 0.3642, 0.167, 0.5552], ["Al", 0.1884, 0.3041, 0.8149], ["O", 0.8528, 0.6897, 0.7006], ["O", 0.8202, 0.3136, 0.6259], ["B", 0.8989, 0.2391, 0.6057], ["O", 0.1967, 0.9771, 0.5316], ["B", 0.9612, 0.2571, 0.8894], ["Al", 0.7718, 0.4716, 0.4387], ["O", 0.5835, 0.5583, 0.8148], ["O", 0.8178, 0.7644, 0.5077], ["Al", 0.8261, 0.8678, 0.8052]]}, "structure_after_r2scan": {"lattice_angstrom": [[10.88, 0.0, 0.0], [0.0, 10.88, 0.0], [0.0, 0.0, 34.548]], "sites_fractional": [["Si", 0.9802, 0.9784, 0.3925], ["Si", 0.2473, 0.246, 0.3925], ["Si", 0.0201, 0.5342, 0.3925], ["Si", 0.2311, 0.7299, 0.3895], ["Si", 0.5208, 0.0169, 0.3938], ["Si", 0.7165, 0.2293, 0.395], ["Si", 0.5287, 0.5038, 0.3915], ["Si", 0.7776, 0.7662, 0.3933], ["Si", 0.1261, 0.3815, 0.3562], ["Si", 0.3763, 0.1222, 0.3548], ["Si", 0.1232, 0.8744, 0.353], ["Si", 0.3853, 0.6248, 0.3553], ["Si", 0.6181, 0.3609, 0.3508], ["Si", 0.8737, 0.1302, 0.3579], ["Si", 0.6266, 0.8719, 0.3564], ["Si", 0.8775, 0.6278, 0.3517], ["Si", 0.9998, 0.2529, 0.3167], ["Si", 0.2503, 0.9991, 0.315], ["Si", 0.0001, 0.7521, 0.3129], ["Si", 0.2545, 0.5008, 0.3157], ["Si", 0.4935, 0.2431, 0.3126], ["Si", 0.752, 0.0015, 0.3164], ["Si", 0.5015, 0.7527, 0.3151], ["Si", 0.7483, 0.4964, 0.315], ["Si", 0.125, 0.125, 0.2755], ["Si", 0.375, 0.375, 0.2755], ["Si", 0.125, 0.625, 0.2755], ["Si", 0.375, 0.875, 0.2755], ["Si", 0.625, 0.125, 0.2755], ["Si", 0.875, 0.375, 0.2755], ["Si", 0.625, 0.625, 0.2755], ["Si", 0.875, 0.875, 0.2755], ["Si", 0.0, 0.0, 0.2362], ["Si", 0.25, 0.25, 0.2362], ["Si", 0.0, 0.5, 0.2362], ["Si", 0.25, 0.75, 0.2362], ["Si", 0.5, 0.0, 0.2362], ["Si", 0.75, 0.25, 0.2362], ["Si", 0.5, 0.5, 0.2362], ["Si", 0.75, 0.75, 0.2362], ["Si", 0.125, 0.375, 0.1968], ["Si", 0.375, 0.125, 0.1968], ["Si", 0.125, 0.875, 0.1968], ["Si", 0.375, 0.625, 0.1968], ["Si", 0.625, 0.375, 0.1968], ["Si", 0.875, 0.125, 0.1968], ["Si", 0.625, 0.875, 0.1968], ["Si", 0.875, 0.625, 0.1968], ["Si", 0.0, 0.25, 0.1575], ["Si", 0.25, 0.0, 0.1575], ["Si", 0.0, 0.75, 0.1575], ["Si", 0.25, 0.5, 0.1575], ["Si", 0.5, 0.25, 0.1575], ["Si", 0.75, 0.0, 0.1575], ["Si", 0.5, 0.75, 0.1575], ["Si", 0.75, 0.5, 0.1575], ["Si", 0.125, 0.125, 0.1181], ["Si", 0.375, 0.375, 0.1181], ["Si", 0.125, 0.625, 0.1181], ["Si", 0.375, 0.875, 0.1181], ["Si", 0.625, 0.125, 0.1181], ["Si", 0.875, 0.375, 0.1181], ["Si", 0.625, 0.625, 0.1181], ["Si", 0.875, 0.875, 0.1181], ["Si", 0.0012, 0.0002, 0.0782], ["Si", 0.2532, 0.2418, 0.0799], ["Si", 1.0, 0.5036, 0.0811], ["Si", 0.2496, 0.7481, 0.0793], ["Si", 0.502, 0.9987, 0.0764], ["Si", 0.7478, 0.2489, 0.0782], ["Si", 0.5055, 0.5004, 0.0786], ["Si", 0.7463, 0.7513, 0.0772], ["Si", 0.1243, 0.3724, 0.0466], ["Si", 0.3734, 0.1221, 0.0362], ["Si", 0.1252, 0.8699, 0.0385], ["Si", 0.3782, 0.6269, 0.0411], ["Si", 0.6278, 0.3758, 0.0373], ["Si", 0.8746, 0.1248, 0.0392], ["Si", 0.6245, 0.8746, 0.0342], ["Si", 0.8758, 0.6214, 0.0402], ["Si", 0.9885, 0.2741, 0.0056], ["Si", 0.2673, 0.9711, 0.9989], ["Si", 0.9729, 0.7685, 0.0014], ["Si", 0.2657, 0.4755, 0.0095], ["Si", 0.4736, 0.2768, 0.0001], ["Si", 0.7756, 0.984, 0.9974], ["Si", 0.4743, 0.7634, 0.9975], ["Si", 0.7829, 0.4771, 0.9996], ["B", 0.5821, 0.2163, 0.5716], ["O", 0.6349, 0.4273, 0.5184], ["B", 0.2196, 0.7393, 0.6016], ["O", 0.3151, 0.3043, 0.4299], ["O", 0.5871, 0.1009, 0.8172], ["Al", 0.6406, 0.443, 0.7854], ["O", 0.0131, 0.8758, 0.8093], ["O", 0.4178, 0.7903, 0.4784], ["Al", 0.5203, 0.637, 0.854], ["B", 0.3971, 0.0808, 0.7338], ["O", 0.6626, 0.5489, 0.4078], ["B", 0.9654, 0.7798, 0.9192], ["O", 0.4473, 0.5655, 0.5462], ["Al", 0.7913, 0.64, 0.87], ["B", 0.2041, 0.0797, 0.6906], ["O", 0.8776, 0.2816, 0.856], ["O", 0.1519, 0.1295, 0.4787], ["O", 0.0358, 0.2692, 0.6087], ["Al", 0.1322, 0.615, 0.9391], ["O", 0.7987, 0.0032, 0.5421], ["O", 0.4542, 0.471, 0.4312], ["O", 0.692, 0.2718, 0.9151], ["O", 0.7639, 0.5602, 0.4826], ["O", 0.5861, 0.209, 0.611], ["O", 0.1497, 0.1456, 0.4101], ["B", 0.8708, 0.7846, 0.7219], ["B", 0.4285, 0.2914, 0.7778], ["O", 0.9855, 0.4024, 0.6609], ["O", 0.4133, 0.0571, 0.5678], ["B", 0.015, 0.423, 0.753], ["O", 0.8704, 0.7323, 0.9013], ["O", 0.6747, 0.1795, 0.5495], ["O", 0.4092, 0.7846, 0.5461], ["O", 0.0976, 0.0203, 0.6937], ["B", 0.7849, 0.1178, 0.5552], ["O", 0.1845, 0.5312, 0.9753], ["O", 0.5442, 0.4305, 0.928], ["O", 0.296, 0.8099, 0.4241], ["Al", 0.7612, 0.1282, 0.9146], ["O", 0.9469, 0.5016, 0.738], ["Al", 0.7435, 0.8645, 0.5293], ["O", 0.4774, 0.7796, 0.8293], ["O", 0.4939, 0.0222, 0.717], ["O", 0.9367, 0.8199, 0.6211], ["O", 0.0561, 0.3258, 0.8955], ["O", 0.2796, 0.084, 0.7237], ["O", 0.8935, 0.0372, 0.6685], ["B", 0.3875, 0.6606, 0.5608], ["B", 0.8192, 0.6599, 0.5697], ["B", 0.8601, 0.3895, 0.6529], ["O", 0.0743, 0.213, 0.9726], ["B", 0.5667, 0.0804, 0.6897], ["O", 0.2181, 0.7812, 0.8065], ["B", 0.1326, 0.869, 0.8125], ["O", 0.4315, 0.1432, 0.7697], ["B", 0.7755, 0.0038, 0.6592], ["O", 0.528, 0.2339, 0.9582], ["B", 0.0953, 0.4396, 0.8776], ["B", 0.5159, 0.8346, 0.7957], ["B", 0.7143, 0.5189, 0.5184], ["O", 0.0856, 0.3444, 0.7673], ["B", 0.7001, 0.0429, 0.8353], ["O", 0.0892, 0.543, 0.8982], ["O", 0.9336, 0.1551, 0.9087], ["O", 0.364, 0.3764, 0.9919], ["O", 0.7673, 0.9814, 0.8094], ["B", 0.1634, 0.0808, 0.8498], ["O", 0.7139, 0.0529, 0.8728], ["O", 0.8881, 0.3735, 0.9878], ["O", 0.8738, 0.878, 0.3994], ["O", 0.7479, 0.5779, 0.5519], ["O", 0.8463, 0.4973, 0.858], ["B", 0.59, 0.3152, 0.9329], ["O", 0.4644, 0.9493, 0.4333], ["B", 0.2745, 0.2535, 0.6459], ["B", 0.3251, 0.7317, 0.8978], ["O", 0.3042, 0.652, 0.59], ["Al", 0.0857, 0.1275, 0.9322], ["O", 0.5891, 0.796, 0.769], ["O", 0.1949, 0.0035, 0.9557], ["O", 0.7438, 0.0425, 0.956], ["O", 0.8273, 0.7768, 0.7593], ["O", 0.7517, 0.3129, 0.4324], ["O", 0.9322, 0.4977, 0.4287], ["O", 0.7053, 0.5497, 0.7507], ["B", 0.3827, 0.3874, 0.4502], ["O", 0.0104, 0.7168, 0.9551], ["O", 0.8792, 0.8762, 0.9873], ["O", 0.2465, 0.1365, 0.6584], ["O", 0.9475, 0.8815, 0.7135], ["O", 0.6796, 0.0381, 0.6817], ["O", 0.2036, 0.9752, 0.8286], ["O", 0.2821, 0.1857, 0.5291], ["B", 0.3943, 0.8512, 0.444], ["B", 0.4956, 0.224, 0.6375], ["B", 0.0705, 0.3403, 0.6394], ["O", 0.7622, 0.7312, 0.4401], ["B", 0.9785, 0.9775, 0.691], ["O", 0.7575, 0.3691, 0.8084], ["O", 0.5164, 0.6912, 0.9587], ["O", 0.1915, 0.3457, 0.6496], ["B", 0.2203, 0.0912, 0.5089], ["O", 0.6193, 0.1208, 0.4094], ["O", 0.0386, 0.8701, 0.9061], ["B", 0.1087, 0.093, 0.4436], ["O", 0.113, 0.6905, 0.6169], ["O", 0.1418, 0.4354, 0.8416], ["B", 0.7907, 0.6903, 0.475], ["O", 0.3248, 0.3249, 0.7928], ["O", 0.3853, 0.639, 0.8819], ["O", 0.3811, 0.3871, 0.489], ["O", 0.8832, 0.1723, 0.5728], ["O", 0.2381, 0.7349, 0.9266], ["Al", 0.8114, 0.5483, 0.7122], ["O", 0.7781, 0.4466, 0.6753], ["O", 0.2364, 0.8606, 0.5969], ["O", 0.3856, 0.278, 0.6292], ["O", 0.4428, 0.947, 0.7944], ["O", 0.3722, 0.8714, 0.9845], ["O", 0.7502, 0.9342, 0.6267], ["B", 0.4977, 0.0645, 0.7954], ["O", 0.02, 0.007, 0.4384], ["Al", 0.3317, 0.8634, 0.8318], ["O", 0.929, 0.632, 0.5862], ["O", 0.7781, 0.7261, 0.8257], ["O", 0.7698, 0.7808, 0.5781], ["O", 0.5147, 0.184, 0.6746], ["Al", 0.4772, 0.4212, 0.5256], ["O", 0.4734, 0.2635, 0.553], ["B", 0.4819, 0.8066, 0.5109], ["O", 0.638, 0.6334, 0.8882], ["Al", 0.1932, 0.9033, 0.9145], ["O", 0.7392, 0.5501, 0.9616], ["B", 0.9956, 0.7146, 0.6084], ["Al", 0.6036, 0.5757, 0.9366], ["O", 0.1653, 0.0654, 0.8893], ["O", 0.1374, 0.1797, 0.8299], ["O", 0.1291, 0.6315, 0.407], ["Al", 0.3187, 0.9267, 0.5596], ["O", 0.5947, 0.8467, 0.5159], ["O", 0.5311, 0.3436, 0.7673], ["B", 0.8244, 0.3878, 0.841], ["B", 0.8216, 0.8486, 0.6094], ["Al", 0.6967, 0.6805, 0.7822], ["O", 0.3241, 0.8568, 0.8831], ["B", 0.3836, 0.1641, 0.55], ["Al", 0.1758, 0.32, 0.8102], ["O", 0.8419, 0.6965, 0.6961], ["O", 0.8259, 0.3151, 0.6223], ["B", 0.9124, 0.2533, 0.6008], ["O", 0.2358, 0.9726, 0.5195], ["B", 0.9538, 0.2607, 0.8859], ["Al", 0.776, 0.4699, 0.4344], ["O", 0.5849, 0.5719, 0.812], ["O", 0.8312, 0.758, 0.505], ["Al", 0.8586, 0.8535, 0.805]]}, "definitions": "The barrier for holes is the channel's valence edge less the insulator's, and that for electrons is the insulator's conduction edge less the channel's. By our own rule, the glass's valence edge passes over one filled level for every 20 anions, which in oxides usually puts it 0.2 to 0.7 eV under the highest, and with nitrogen can put it further. Its conduction edge passes over up to as many empty levels that are spread over fewer than ten atoms.", "run_times": ["r²SCAN and HSE06 on the channel's crystal in our DFT code (8 atoms): 26 s on 16 vCPUs (Intel Xeon).", "melt, quench and vibrations of the glass with PET-MAD, 6 runs (125 atoms): 2,327 to 3,425 s each on 4 vCPUs (AMD EPYC).", "r²SCAN relaxation of the glass in our DFT code, 6 runs (125 atoms): 206 to 721 s each on 16 vCPUs (AMD EPYC, Intel Xeon).", "levels of the glass in our DFT code, once with HSE06 and twice with dielectric-dependent PBE0, 6 runs (125 atoms): 221 to 334 s each on 16 vCPUs (AMD EPYC).", "melt and quench of the insulator on the channel with PET-MAD, 10 runs (244 atoms): 514 to 1,695 s each on 16 vCPUs (AMD EPYC, Intel Xeon).", "r²SCAN relaxation of the stack in our DFT code, 10 runs (244 atoms): 116 to 311 s each on 16 vCPUs (AMD EPYC, Intel Xeon)."]}